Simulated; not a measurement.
{"formula": "BaCoRuO5", "space_group": "P-1", "property": "Mössbauer parameters", "of": {"nucleus": "99Ru"}, "method": {"name": "r²SCAN", "program": "dft", "known_error": "In our tests its isomer shifts missed 11 measured ones by 0.06 mm/s on average, of a range of 1.9."}, "notes": ["The hyperfine field rests on the calculated magnetic order, leaves out its orbital and dipolar parts, which can be as large, and isn't given as a value. In our tests on two oxides, with parallel spins, it was 0.9 and 2.9 times the measured one.", "The isomer shift is against Ru metal, from the density at the nucleus by a straight line that is fitted to the measured shifts of 11 sites. Four of those are complex ions, which we calculated in salts of our own choice. We haven't compared this nucleus's calculated couplings with measured ones.", "The gradients are those of the magnetic state, whose order, uneven filling of the orbitals or slight distortion can give a site a gradient or an asymmetry that the structure's symmetry forbids.", "The gradient at Ru depends on how its open d shell is filled, which spin–orbit coupling, left out here, can change. In our tests on four salts of Fe with nearly degenerate d orbitals, the splittings were mostly 1.6 to 3 times too large.", "Where the asymmetry is near 1, the signs and Vzz's axis say little.", "The remaining notes are on the crystal's structure and ground state.", "r²SCAN+U can choose the wrong magnetic order, or give one to a crystal that really has none."], "caution": "Some of these results are doubtful; see the notes after them.", "structure": {"cell": {"a": 5.579, "b": 5.865, "c": 7.328, "alpha": 108.47, "beta": 97.26, "gamma": 109.05}, "sites": [["Ba", "2i", 0.3595, 0.693, 0.1911], ["Co", "2i", 0.3062, 0.6635, 0.6937], ["Ru", "1a", 0, 0, 0], ["Ru", "1b", 0, 0, 0.5], ["O", "2i", 0.0324, 0.1399, 0.7898], ["O", "2i", 0.0797, 0.7078, 0.8556], ["O", "2i", 0.2606, 0.8589, 0.5465], ["O", "2i", 0.2667, 0.3303, 0.5436], ["O", "2i", 0.3778, 0.2085, 0.115]], "relaxed_in": "r²SCAN+U (U = 2.3 eV on Co)", "starting_structure": "a calculated one from the Alexandria database"}, "values": {"sites": {"Ru1": {"isomer_shift_mm_per_s": 0.02, "quadrupole_coupling_mm_per_s": 0.36, "Vzz_1e21_V_per_m2": 4.63, "asymmetry": 0.98, "contact_hyperfine_field_T": null}, "Ru2": {"isomer_shift_mm_per_s": 0.06, "quadrupole_coupling_mm_per_s": 0.39, "Vzz_1e21_V_per_m2": 4.99, "asymmetry": 0.77, "Vzz_axis": "towards a neighbouring O", "contact_hyperfine_field_T": null}}, "mean_isomer_shift_mm_per_s": 0.04}, "ground_state": {"method": "r²SCAN+U", "program": "dft", "energy_above_hull_meV_per_atom": 61, "magnetic_order": "ferrimagnetic"}, "notes_on_the_results": {"notes": ["The parameters are for atoms at rest. Velocities are for the γ ray of 89.4 keV. They are calculated without the U, on the structure and in the magnetic order that r²SCAN+U gave. The coupling is eQVzz, for the excited level's tabulated quadrupole moment Q of +231 mb (Stone, IAEA, INDC(NDS)-0833, 2021). A site's number counts its element's sites in the structure's order.", "At Ru1 the asymmetry is so near 1 that the quadrupole coupling and Vzz have no sign.", "At Ru1 the calculation gives a contact hyperfine field of +49.7 T, counted as positive along the crystal's net spin moment.", "At Ru2 the calculation gives a contact hyperfine field of +44.3 T, counted as positive along the crystal's net spin moment.", "By Löwdin's projections, Ru1's d orbitals hold 5.96 electrons, and dxy + dx²−y² − (dxz + dyz)/2 − dz² is −0.01, with z along the axis of Vzz; Ru2's d orbitals hold 5.96 electrons, and dxy + dx²−y² − (dxz + dyz)/2 − dz² is −0.03, with z along the axis of Vzz. These counts move charge from anions to cations, so they compare only between sites with like neighbours, and to about 0.03 electron. A positive imbalance makes Vzz more positive, but uneven p orbitals, which aren't counted, often outweigh it.", "The remaining notes are on the crystal's structure and ground state.", "The crystal's relaxation began in space group C2/c with 16 atoms in the primitive cell, and didn't keep that symmetry.", "The electrons with a U may settle in several states, and this is the lowest that a search found in this cell.", "The crystal has moments on Ru, which has no U, and in our tests on such compounds the gap in r²SCAN+U was typically a third of HSE06's.", "The ground state leaves out spin–orbit coupling, which is strong on Ru, and can change or remove the moments, and with them the order and any gap."]}, "run_times": {"this_property": ["r²SCAN single point, 3 runs (32 atoms, spin-polarised): from 55 s (24 k-points) to 4.0 min (112 k-points) on 16 vCPUs (AMD EPYC), summing to 8.6 min.", "r²SCAN single point with electric field gradients (32 atoms, 112 k-points, spin-polarised): 3.8 min on 16 vCPUs (AMD EPYC).", "Together these used 3.3 vCPU-hours."]}}